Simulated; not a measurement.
{"formula": "Ca4MgN", "space_group": "Cmcm", "property": "magnetic moments under pressure", "method": {"name": "r²SCAN+rVV10, from cells of slightly less and more volume with the shape and atoms relaxed, at 0 K", "program": "dft", "known_error": "In our tests of r²SCAN on three strongly magnetic metals, the net moment's fall with pressure was within 12% of the measured one in two of them, but three times too small in YFe₂, and in 29 crystals whose d ln m/d ln V was 1 or more, another meta-GGA found no magnetic order in half, and typically differed by a factor of two in the rest."}, "notes": ["Its molecules, chains or layers are only weakly bound to one another, so the modulus, and any slope per GPa, is rough.", "The remaining notes are on the crystal's structure and ground state.", "r²SCAN+rVV10 can give a metal moments that are too large, or that the real one lacks, and can choose the wrong order."], "caution": "Some of these results are doubtful; see the notes after them.", "structure": {"cell": {"a": 5.062, "b": 18.574, "c": 7.185}, "sites": [["Ca", "4a", 0, 0, 0], ["Ca", "4c", 0, 0.4142, 0.25], ["Ca", "8f", 0, 0.1808, 0.5188], ["Mg", "4c", 0, 0.6141, 0.25], ["N", "4c", 0, 0.907, 0.25]], "relaxed_in": "r²SCAN+rVV10", "starting_structure": "a calculated one from the Alexandria database"}, "values": {"log_moment_slope_with_log_volume": -0.48, "hydrostatic_bulk_modulus_GPa": 31.4}, "ground_state": {"method": "r²SCAN+rVV10", "program": "dft", "energy_above_hull_meV_per_atom": 37, "magnetic_order": "ferromagnetic", "kind_of_order_is_decided_in_this_method": false}, "notes_on_the_results": {"notes": ["With 2% less and more volume (steps of 0.02 in ln V), and the shape and atoms relaxed, in the same magnetic order, the pressure changes by +0.66 and −0.60 GPa, which is a bulk modulus of 31.4 GPa. Each 1% of volume changes a by 0.23%, b by 0.42% and c by 0.34%.", "The integral of the spin density's size, which is 0.16 μB per atom, changes by +0.94% when squeezed and by −0.99% when stretched, so d ln m/d ln V is −0.48. The net moment changes by 0.000 and −0.001 μB per formula unit.", "Its elastic constants didn't settle whether the structure is mechanically stable, and these results are for it with its symmetry kept.", "The remaining notes are on the crystal's structure and ground state.", "The magnetic order is undecided, since no order with opposed spins was tried."]}, "run_times": {"this_property": ["r²SCAN+rVV10 relaxation in a fixed cell, 8 runs (12 atoms, 320 k-points, spin-polarised): from 42 s (1 step) to 2.4 min (4 steps) on 16 vCPUs (AMD EPYC), summing to 10 min."]}}